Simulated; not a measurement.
{"formula": "BaBrF", "space_group": "P4/nmm", "property": "lattice thermal conductivity", "of": {"temperature_K": 600}, "method": {"name": "the phonons' Boltzmann equation with three-phonon, four-phonon and isotope scattering, and wave-like tunnelling between branches, on forces from r²SCAN+rVV10", "program": "The DFT code, phono3py 4.13 and FourPhonon 1.3, with our own scripts for the force constants", "known_error": "In our test of r²SCAN near 300 K on 7 crystals with such strongly damped phonons, it was typically a factor of 1.4 from the measured value, and mostly too low."}, "notes": ["The conductivity is a mean over directions, for the perfect lattice as it is at 0 K, whether or not that survives to this temperature.", "The force constants were fitted to the forces in 108 randomly displaced supercells, with Born charges found by perturbation theory with r²SCAN.", "The strongest bonds set the cubic forces' share, which says little of a loosely held atom.", "The carriers' medians are weighted by the heat that each mode carries, and that of the free path needn't be the product of the other two. These medians follow whichever modes still carry the heat, so more scattering can raise them.", "Branches are counted from the lowest at each wavevector.", "The phonons' mesh has 2,025 wavevectors, and a listed mode's share of the heat is that of all its equivalent wavevectors together. The modes nearest Γ also stand for the longer waves that the mesh misses, so their shares, and those of the lowest frequencies, depend on the mesh. The four-phonon rates are sampled at random, so the lifetime and share of a mode that is scattered mostly that way can be far off.", "Tunnelling between branches is in the conductivity, and is left out of the shares of the heat and of the medians.", "The grains' walls are taken to scatter every phonon. The values by axis within one grain have the bulk crystal's tunnelling.", "Wavevectors q are in the reciprocal axes of the conventional cell.", "The remaining notes are on the crystal's structure and ground state.", "The gap of a halide in r²SCAN+rVV10 is typically 25 to 35% too narrow, by our tests."], "caution": "Some of these results are doubtful; see the notes after them.", "structure": {"origin_choice": 2, "cell": {"a": 4.497, "c": 7.394}, "sites": [["Ba", "2c", 0.25, 0.25, 0.1913], ["Br", "2c", 0.25, 0.25, 0.6506], ["F", "2a", 0.75, 0.25, 0]], "relaxed_in": "r²SCAN+rVV10", "starting_structure": "a measured one from the Crystallography Open Database"}, "values": {"conductivity_W_per_m_K": 1.4, "conductivity_by_axis_W_per_m_K": {"a": 1.6, "b": 1.6, "c": 1.1}, "isotopically_pure_conductivity_W_per_m_K": 1.4, "conductivity_in_100_nm_grains_W_per_m_K": 1.2, "conductivity_by_axis_within_one_100_nm_grain_W_per_m_K": {"a": 1.3, "b": 1.3, "c": 0.98}, "frequency_below_which_heat_is_carried_in_100_nm_grains_cm-1": {"50%": 57, "90%": 108}, "percent_of_heat_by_the_lowest_three_branches_in_100_nm_grains": 69, "lattice_thermal_diffusivity_mm2_per_s": 0.86, "isochoric_heat_capacity_MJ_per_m3_K": 1.64, "heat_carriers": {"median_free_path_nm": 6.2, "median_speed_km_per_s": 1.8, "median_lifetime_ps": 3.6, "percent_of_heat_capacity_that_carries_half_the_heat": 3.4}, "frequency_below_which_heat_is_carried_cm-1": {"50%": 53, "90%": 105}, "percent_of_heat_by_frequency_cm-1": {"0 to 25": 19, "25 to 50": 28, "50 to 75": 25, "75 to 100": 15, "100 to 125": 7, "125 to 150": 1, "150 to 175": 0, "175 to 200": 0, "200 to 225": 2, "over 225": 4}, "percent_of_heat_by_branch": {"1": 24, "2": 23, "3": 26, "4": 3, "5": 4, "6": 4, "7 to 18": 16}, "modes_that_carry_the_most_heat": [{"branch": 3, "at": "q = (1/15, 0, 0)", "equivalent_wavevectors": 4, "frequency_cm-1": 19, "speed_km_per_s": 3.7, "lifetime_ps": 43, "percent_of_heat": 4.7}, {"branch": 3, "at": "q = (1/15, 0, 1/9)", "equivalent_wavevectors": 8, "frequency_cm-1": 26, "speed_km_per_s": 3.6, "lifetime_ps": 11, "percent_of_heat": 2.0}, {"branch": 2, "at": "q = (1/15, 1/15, 0)", "equivalent_wavevectors": 4, "frequency_cm-1": 14, "speed_km_per_s": 2.0, "lifetime_ps": 71, "percent_of_heat": 2.0}, {"branch": 1, "at": "q = (1/15, 0, 1/9)", "equivalent_wavevectors": 8, "frequency_cm-1": 12, "speed_km_per_s": 1.7, "lifetime_ps": 37, "percent_of_heat": 1.4}, {"branch": 2, "at": "q = (1/15, 1/15, 1/9)", "equivalent_wavevectors": 8, "frequency_cm-1": 18, "speed_km_per_s": 2.0, "lifetime_ps": 25, "percent_of_heat": 1.3}, {"branch": 1, "at": "q = (1/15, 0, 0)", "equivalent_wavevectors": 4, "frequency_cm-1": 10, "speed_km_per_s": 2.0, "lifetime_ps": 36, "percent_of_heat": 1.2}, {"branch": 3, "at": "q = (2/15, 1/15, 1/9)", "equivalent_wavevectors": 16, "frequency_cm-1": 45, "speed_km_per_s": 3.5, "lifetime_ps": 4.6, "percent_of_heat": 1.1}, {"branch": 3, "at": "q = (1/15, 1/15, 1/9)", "equivalent_wavevectors": 8, "frequency_cm-1": 32, "speed_km_per_s": 3.6, "lifetime_ps": 6.9, "percent_of_heat": 1.1}], "heat_capacity_weighted_anharmonic_linewidth_percent_of_frequency": 5.0, "that_linewidth_without_four_phonon_scattering_percent": 3.3, "cubic_forces_at_classical_thermal_displacements_percent_of_harmonic": 28, "four_phonon_percent_of_heat_carrying_phonons_scattering": 21, "tunnelling_percent_of_conductivity": 10}, "ground_state": {"method": "r²SCAN+rVV10", "program": "dft", "energy_above_hull_meV_per_atom": 0, "magnetic_order": "none"}, "notes_on_the_results": {"notes": ["The conductivity would be 35% higher without four-phonon scattering, and unchanged in the relaxation-time approximation.", "Our own correction for the longest sound waves, which phono3py's mesh samples poorly, gives 7% of the conductivity.", "Tunnelling isn't calculated again for the mean values without four-phonon scattering, with one isotope of each element and in grains, but is held at 0.15 W/(m K).", "By the fitted force constants, the lowest optical mode at Γ is 77 cm⁻¹, moving the atoms mostly perpendicular to c, with 61% of its kinetic energy on Ba and 39% on Br; and the lowest mode of the waves that double the cell, at Z, is 35 cm⁻¹, moving the atoms mostly perpendicular to c, with 71% of its kinetic energy on Ba and 20% on Br. Under 40 cm⁻¹ the fit can be off by tens of cm⁻¹, and can hide a weak instability.", "At 600 K its phonons are strongly damped. Heat then also shifts their frequencies, which is left out, and can change the value by a third or more.", "A separate calculation of its harmonic spectrum, by frozen waves, found no imaginary mode at its own wavevectors."]}, "run_times": {"this_property": ["Drawing of randomly displaced supercells: 1 s on 4 vCPUs (AMD EPYC).", "r²SCAN+rVV10 single point, 112 runs: from 8 s (24 atoms, 4 k-points) to 24 s (30 atoms, 2×2×2 k-mesh) on 4 vCPUs (AMD EPYC), summing to 29 min.", "r²SCAN DFPT permittivity and Born charges with their ground state (6 atoms, 75 k-points, further k-points of its own for the field's response): 16 s on 4 vCPUs (AMD EPYC).", "phono3py and FourPhonon, phonon Boltzmann transport with three-phonon scattering and randomly sampled four-phonon processes, after a fit of force constants to given forces (6 atoms, 2,025 three-phonon q-points): 3.5 min on 16 vCPUs (Intel Xeon).", "Together these used 2.9 vCPU-hours."]}}